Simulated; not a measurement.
{"formula": "Mn3N2", "space_group": "I4/mmm", "property": "pair of antisites", "of": {"defect": "Mn and N on each other's sites", "charge": 0}, "method": {"name": "r²SCAN supercell, relaxed in a fixed cell", "program": "dft", "known_error": "It wasn't checked against measurement; in seven tests a larger cell changed it by up to 0.34 eV, and may change it by more where the two atoms aren't neighbours or leave their sites."}, "notes": ["An element's sites are numbered in the order in which the structure lists them.", "The remaining notes are on the crystal's structure and ground state.", "r²SCAN can give a metal moments that are too large, or that the real one lacks, and can choose the wrong order.", "r²SCAN's large moments on Mn made several metals' volumes over 5% too large in our tests."], "structure": {"cell": {"a": 2.962, "c": 12.055}, "sites": [["Mn", "2a", 0, 0, 0], ["Mn", "4e", 0, 0, 0.3335], ["N", "4e", 0, 0, 0.1603]], "relaxed_in": "r²SCAN", "starting_structure": "a calculated one from the Materials Project"}, "values": {"energy_to_exchange_two_nearby_atoms_eV": null}, "ground_state": {"method": "r²SCAN", "program": "dft", "energy_above_hull_meV_per_atom": 0, "magnetic_order": "antiferromagnetic"}, "notes_on_the_results": {"notes": ["Its energy isn't settled. The relaxation of its likeliest form didn't finish, and that may lie lower than the rest. In a supercell of 100 atoms that repeats every 9.4 Å, the calculation gave 6.80 eV for the exchange of Mn2–N (3.62 Å). The cell's net moment changed by 5.86 μB. A lone swap's energy in this crystal may be very different, so nothing here counts as a value. A learned potential (PET-OMat) gave DFT its first guess."]}, "run_times": {"this_property": ["The learned potential PET-OMat, relaxations of a supercell with an antisite pair, 2 runs (100 atoms, 2 defect positions): 32 to 95 s each on 16 vCPUs.", "r²SCAN relaxation in a fixed cell, 4 runs (100 atoms, 18 k-points, spin-polarised): from 6.1 min (5 steps) to 18 min (16 steps) on 16 vCPUs (AMD EPYC), summing to 49 min.", "r²SCAN single point, 4 runs (spin-polarised): from 95 s (10 atoms, 1,440 k-points) to 4.5 min (100 atoms, 18 k-points) on 16 vCPUs (AMD EPYC), summing to 13 min.", "r²SCAN single point (10 atoms, 180 k-points, spin-polarised): 18 s on 4 vCPUs (AMD EPYC).", "r²SCAN single point (100 atoms, 144 k-points, spin-polarised): 11 min on 32 vCPUs (AMD EPYC).", "r²SCAN relaxation in a fixed cell, unfinished (100 atoms, 18 k-points, spin-polarised): 6.3 h on 16 vCPUs (AMD EPYC).", "Together these used 123 vCPU-hours.", "Its runs, timed or not, include those on the perfect crystal."]}}